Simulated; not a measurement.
{"formula": "Ba4GaAs4", "space_group": "P4_2/nmc", "property": "relaxed structure and formation energy", "method": {"name": "r²SCAN+rVV10", "program": "dft"}, "notes": ["A learned potential took the relaxation's first steps, and DFT finished it. No distortion of lower symmetry was looked for, except any that an order of spins or orbitals brings, so the crystal may be unstable against one.", "The hull is built from a list of measured and predicted phases of these elements, in the same method. Most of those were relaxed by a learned potential and then loosely by DFT, which in a few left the potential's cell as it was.", "The states at the Fermi level are averaged over about 0.1 eV.", "The formation energy is relative to bcc Ba, α-Ga and grey As.", "Our list of phases has no other structure of this formula, so none was compared."], "structure": {"origin_choice": 2, "cell": {"a": 9.399, "c": 6.803}, "sites": [["Ba", "8g", 0.25, 0.0167, 0.5572], ["Ga", "2a", 0.75, 0.25, 0.75], ["As", "8g", 0.25, 0.5244, 0.0501]], "relaxed_in": "r²SCAN+rVV10", "before_relaxation": {"source": "a calculated one from the Alexandria database", "space_group": "P4_2/nmc", "origin_choice": 2, "cell": {"a": 9.52, "c": 6.878}, "sites": [["Ba", "8g", 0.25, 0.0161, 0.5563], ["Ga", "2a", 0.75, 0.25, 0.75], ["As", "8g", 0.25, 0.5238, 0.0491]]}}, "values": {"formation_energy_eV_per_atom": -1.194, "energy_above_hull_meV_per_atom": 62, "cohesive_energy_eV_per_atom": 3.88, "band_gap_eV": 0.0, "states_at_fermi_level_per_eV_per_atom": 0.75, "unenhanced_sommerfeld_coefficient_mJ_per_K2_per_mol_of_atoms": 1.77, "density_g_per_cm3": 5.08, "volume_Å3_per_atom": 33.39, "magnetic_order": "none", "dimensions_of_bonding": 3, "is_polar": false, "nearest_neighbours_Å": {"Ga–As": 2.52, "Ba–Ga": 3.26}, "neighbours": {"Ba": "1 Ga at 3.26 Å and 6 As at 3.36 to 3.47 Å [BaAs₆ octahedron, angles 73 to 99°]", "Ga": "4 As at 2.52 Å and 4 Ba at 3.26 Å [GaAs₄ tetrahedron, angles 107 to 115°]", "As": "1 Ga at 2.52 Å and 6 Ba at 3.36 to 3.47 Å"}, "lowest_mixture_of_other_formulas": [{"formula": "Ba3GaAs3", "space_group": "Pnma", "share_of_atoms": 0.778, "formation_energy_eV_per_atom": -1.243, "structure_is_from": "the Materials Project"}, {"formula": "Ba5As4", "space_group": "Cmce", "share_of_atoms": 0.125, "formation_energy_eV_per_atom": -1.375, "structure_is_by_analogy": true}, {"formula": "Ba3As4", "space_group": "Fdd2", "share_of_atoms": 0.097, "formation_energy_eV_per_atom": -1.213, "structure_is_by_analogy": true}], "energy_above_that_mixture_meV_per_atom": 62}, "notes_on_the_results": {"notes": ["Through its 6 As, Ba shares a face with 1 Ga, edges with 12 Ba, and corners with 6 Ba (Ba–As–Ba 165 to 167°) and 3 Ga. Through its 4 As, Ga shares faces with 4 Ba, and corners with 12 Ba.", "No lower state came from starting with parallel or opposed spins."], "on_the_method": {"known_error": "On compounds with a large volume per atom in our tests, it missed measured formation enthalpies by 0.06 eV per atom and volumes by 1.7% on average. Its competing phases and elements may have used any of our builds. Put on one zero, their energies agreed within 0.13 meV per atom in nine of ten, but about one magnetic run in fifty ended in another state."}}, "run_times": {"relaxation_and_ground_state": ["The learned potential PET-MAD, first guess at the structure, which DFT may not use (18 atoms): 11 s on 4 vCPUs (AMD EPYC).", "r²SCAN+rVV10 single point, 2 runs (18 atoms): 26 s (16 k-points, spin-polarised) and 32 s (54 k-points, light settings) on 4 vCPUs (Intel Xeon).", "r²SCAN+rVV10 single point, 8 runs (18 atoms): from 12 s (144 k-points) to 30 s (54 k-points, spin-polarised, light settings) on 16 vCPUs (Intel Xeon), summing to 2.8 min.", "r²SCAN+rVV10 relaxation (18 atoms, 72 k-points, 4 steps): 27 s on 16 vCPUs (Intel Xeon).", "r²SCAN+rVV10 single point with band energies (18 atoms, 72 k-points, bands at 66 k-points): 38 s on 16 vCPUs (Intel Xeon).", "Together these used 66 vCPU-minutes."]}}